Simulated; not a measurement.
{"formula": "Fr4TiSe4", "space_group": "I-42m", "property": "electric field gradients and quadrupole couplings", "method": {"name": "r²SCAN+rVV10", "program": "dft", "known_error": "In our tests on 74 crystals, 83 quadrupole couplings of various elements lay typically 10% from the measured ones, and within 25% four times in five, though small ones can be far off."}, "notes": ["The gradients are for atoms at rest. Vzz is the tensor's principal value of largest size. A coupling is the size of eQVzz/h, for the isotope's tabulated quadrupole moment Q (Stone, IAEA, INDC(NDS)-0833, 2021).", "We haven't compared a gradient at Fr with measurement, so the known error doesn't cover it.", "The values leave out spin–orbit coupling.", "The remaining notes are on the crystal's structure and ground state.", "Nearly all the compounds of Fr from which the hull is built are copies of like elements' compounds, so a missing competing phase is likelier than usual.", "The gap in r²SCAN+rVV10 is typically 20 to 30% too narrow, by our tests.", "With spin–orbit coupling a gap in r²SCAN+rVV10 is usually too narrow, so it needn't be nearer the real one than the gap without."], "structure": {"cell": {"a": 7.26, "c": 14.431}, "sites": [["Fr", "8i", 0.1948, 0.1948, 0.3547], ["Ti", "2a", 0, 0, 0], ["Se", "8i", 0.1899, 0.1899, 0.0974]], "relaxed_in": "r²SCAN+rVV10", "starting_structure": "a guess, made by putting other elements into another crystal's structure, with its cell estimated from like compounds, by learned potentials and a fit to DFT's volumes"}, "values": {"sites": {"Fr": {"Vzz_1e21_V_per_m2": 11.9, "asymmetry": 0.57}, "Ti": {"Vzz_1e21_V_per_m2": -0.155, "asymmetry": 0.0, "Vzz_axis": "along c", "isotope": "49Ti", "quadrupole_coupling_size_MHz": 0.924, "highest_NQR_line_MHz": 0.198}, "Se": {"Vzz_1e21_V_per_m2": 2.32, "asymmetry": 0.19}}}, "ground_state": {"method": "r²SCAN+rVV10", "program": "dft", "energy_above_hull_meV_per_atom": 0, "magnetic_order": "none"}, "run_times": {"this_property": ["r²SCAN+rVV10 single point with electric field gradients (9 atoms, 5×5×5 k-mesh): 72 s on 4 vCPUs (Intel Xeon)."]}}